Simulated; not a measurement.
{"formula": "YScH2Br4", "space_group": "P-6m2", "property": "effective masses", "method": {"name": "r²SCAN+rVV10 without spin–orbit coupling or phonons, as the bare bands' conductivity masses, averaged over each edge's carriers at 300 K", "program": "The DFT code and BoltzTraP2 26.3.1"}, "notes": ["A carrier's mass is the harmonic mean over directions.", "The distance to the next band is the least at one k-point, among the states within 0.1 eV of the edge.", "The remaining notes are on the crystal's structure and ground state.", "The gap of a halide in r²SCAN+rVV10 is typically 25 to 35% too narrow, by our tests."], "caution": "Some of these results are doubtful; see the notes after them.", "structure": {"cell": {"a": 3.706, "c": 13.917}, "sites": [["Y", "1a", 0, 0, 0], ["Sc", "1b", 0, 0, 0.5], ["H", "1c", "1/3", "2/3", 0], ["H", "1f", "2/3", "1/3", 0.5], ["Br", "2h", "1/3", "2/3", 0.3703], ["Br", "2i", "2/3", "1/3", 0.1397]], "relaxed_in": "r²SCAN+rVV10", "starting_structure": "a calculated one from the Open Quantum Materials Database"}, "values": {"electron_mass_mₑ": 5.7, "electron_masses_by_direction_mₑ": {"in the ab plane": 4.2, "along c": 18}, "electron_density_of_states_mass_mₑ": 14, "effective_density_of_conduction_states_at_300_K_per_cm3": 1.3e+21, "conduction_bottom_at": "Γ", "distance_to_the_next_conduction_band_eV": 0.0, "hole_mass_mₑ": 2.2, "hole_masses_by_direction_mₑ": {"in the ab plane": 2.1, "along c": 2.6}, "hole_density_of_states_mass_mₑ": 3.0, "effective_density_of_valence_states_at_300_K_per_cm3": 1.3e+20, "valence_top_at": "Γ", "distance_to_the_next_valence_band_eV": 0.53}, "ground_state": {"method": "r²SCAN+rVV10", "program": "dft", "energy_above_hull_meV_per_atom": 17, "magnetic_order": "none"}, "notes_on_the_results": {"notes": ["Two bands meet at the conduction bottom, to within 5 meV."], "on_the_method": {"known_error": "We have no test on bands as narrow as its electrons', whose masses depend strongly on the functional, and whose real carriers often hop as small polarons, while in our tests the holes' masses of nine semiconductors were 13% off HSE06's."}}, "run_times": {"this_property": ["r²SCAN+rVV10 single point with band energies, 3 runs (8 atoms, 72 k-points): from 3 s (bands at 2 k-points) to 13 s (bands at 95 k-points) on 4 vCPUs (AMD EPYC), summing to 21 s.", "r²SCAN+rVV10 single point with band energies, 3 runs (8 atoms, 72 k-points): from 5 s (bands at 124 k-points) to 11 s (bands at 320 k-points) on 16 vCPUs, summing to 22 s.", "BoltzTraP2, band interpolation and Boltzmann transport (8 atoms, 6 bands, 227 irreducible k-points): 4 s on 4 vCPUs (AMD EPYC).", "Together these used 7.5 vCPU-minutes."]}}